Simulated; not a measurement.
{"formula": "Cr4V2O9", "space_group": "P-3c1", "property": "magnetic ordering temperature, exchange couplings and magnons", "method": {"name": "r²SCAN linear response, with a classical Monte Carlo", "program": "The DFT code and UppASD 6.0.2"}, "notes": ["These values belong to the calculated collinear order, which may well not be the real one, and another order would have others.", "The spins are turned slightly, with all the electrons free to relax, and the energy is mapped on E = −Σ J e·e over pairs of unit vectors, so a positive J favours parallel spins.", "The response leaves out the U with which the crystal was relaxed.", "The model leaves out anisotropy, which can hold a collinear order against a small gain.", "The Curie–Weiss temperature is much rougher than an ordering temperature, and can have the wrong sign where couplings compete.", "A coupling's neighbours are the number of such pairs that an atom of its first site has, on average.", "An element's sites are numbered as they come in the structure.", "The remaining notes are on the crystal's structure and ground state.", "In our tests on oxides, the gap in r²SCAN with a U missed measured ones by 0.5 eV on average, and was about as often too wide as too narrow.", "r²SCAN+U can choose the wrong magnetic order, or give one to a crystal that really has none."], "caution": "Some of these results are doubtful; see the notes after them.", "structure": {"cell": {"a": 4.987, "c": 13.743}, "sites": [["Cr", "4d", "1/3", "2/3", 0.0134], ["Cr", "4d", "1/3", "2/3", 0.3186], ["V", "4c", 0, 0, 0.1491], ["O", "6f", 0.3064, 0, 0.25], ["O", "12g", 0.0268, 0.3635, 0.9174]], "relaxed_in": "r²SCAN+U (U = 1 eV on Cr and 1 eV on V)", "starting_structure": "a calculated one from the Alexandria database"}, "values": {"neel_temperature_K": null, "mean_field_temperature_K": null, "curie_weiss_temperature_K": -135, "model_keeps_the_order": false, "magnon_bandwidth_meV": null, "mean_spins_with_what_they_induce_μB": {"Cr1": 2.87, "Cr2": 2.87, "V": 1.83}, "chief_couplings": [{"pair": "Cr1–Cr2", "distance_Å": 2.68, "neighbours": 1, "spins": "opposed", "J_meV": -15.5}, {"pair": "Cr1–Cr2", "distance_Å": 3.69, "neighbours": 3, "spins": "parallel", "J_meV": 2.5}, {"pair": "V–V", "distance_Å": 2.77, "neighbours": 1, "spins": "opposed", "J_meV": 1.9}, {"pair": "Cr1–Cr1", "distance_Å": 2.9, "neighbours": 3, "spins": "opposed", "J_meV": -12.4}, {"pair": "Cr2–V", "distance_Å": 2.91, "neighbours": 3, "spins": "opposed", "J_meV": -16.4}, {"pair": "Cr2–V", "distance_Å": 3.7, "neighbours": 3, "spins": "parallel", "J_meV": 6.7}, {"pair": "Cr1–V", "distance_Å": 3.43, "neighbours": 3, "spins": "opposed", "J_meV": 7.6}, {"pair": "Cr2–Cr2", "distance_Å": 3.44, "neighbours": 3, "spins": "opposed", "J_meV": -2.0}]}, "ground_state": {"method": "r²SCAN+U", "program": "dft", "energy_above_hull_meV_per_atom": 8, "magnetic_order": "antiferromagnetic"}, "notes_on_the_results": {"notes": ["In this calculation it is an insulator.", "All of one atom's couplings add up to: Cr1 +46.2, Cr2 +98.0, V +50.7 meV. In such a sum each counts as positive where it favours this order. The model fades them out between 7 and 14 Å, and each sum is of the faded ones, though the chief couplings are given whole. In the model, parallel spins lie 47 meV per spin above this order, with the structure held.", "Cooled in UppASD, the model ends in a spiral or canted state, 0.57 meV per spin below this order. That gain is 1.7% of the cooled state's energy. In that state the Cr1–Cr1 pairs at 2.90 Å that are opposed in this order have a mean cosine of −0.76, and the Cr1–V pairs at 3.43 Å that are opposed in this order have a mean cosine of −0.13.", "In a classical Monte Carlo (UppASD) the cooled state orders at 108 K, against 279 K in mean field. Since that state isn't the collinear order that was calculated, neither of its temperatures is given as a value. Couplings from small turns may not hold so far from the calculated order, so they suggest only that turning some spins would lower it.", "The response is on a k-mesh of 144 points, with a smearing of 0.05 eV.", "With the same couplings, quantum spins that all had one S would have mean-field and Curie–Weiss temperatures (S + 1)/S times as large as these classical ones. But the model's moments differ in size, and if the real spins do too, no such factor holds.", "For Cr, Mn, Fe and Ni, r²SCAN's couplings are usually too strong (judging by Alaei et al., arXiv:2504.15764). Classical spins order too low, which partly hides that in the temperature."]}, "run_times": {"this_property": ["r²SCAN single point (30 atoms, 72 k-points, spin-polarised, light settings): 22 s on 16 vCPUs (AMD EPYC).", "r²SCAN single point with exchange couplings (30 atoms, 144 k-points, spin-polarised): 36 min on 16 vCPUs (Intel Xeon).", "UppASD, classical Heisenberg Monte Carlo temperature scan with the model's ground state (12 spins and 2,868 couplings per cell, supercells of some thousands of spins): 21 min on 2 vCPUs (AMD EPYC).", "Together these used 11 vCPU-hours."]}}